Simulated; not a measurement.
{"formula": "LaNi2", "space_group": "P6/mmm", "property": "optical response and colour of a metal", "method": {"name": "r²SCAN", "program": "dft", "known_error": "In our tests on 21 metals, its reflectance near 633 nm missed the measured one by 4 percentage points in the median, but by 19 to 28 in copper, TiN and AuAl₂, and in an earlier test by 38 in VN."}, "notes": ["The spectrum is that of independent particles, without local fields or spin–orbit coupling. The free electrons' damping isn't calculated, but taken as 0.1 eV. The transitions between bands are smeared by 0.1 eV, and their lifetimes, which would smooth peaks and dips, are left out.", "A reflectance is a flat surface's at normal incidence, and the colour is that of its mirror reflection in daylight. They and ε are means over polarisations. The film is free-standing and has that mean ε, and the sunlight is AM1.5G. The sphere is far smaller than the wavelength, and a value for a range is a mean over photon energy. The dip is the lowest clear local minimum from 390 to 750 nm, and its place is only rough.", "These are the figures of the magnetic order that is given, and can change much with that order. The plasma energy and colour can be far off if the moments are false. r²SCAN misplaces the f levels of La, so the transitions from or to them are unreliable.", "The lowest plasmon is taken as the first energy at which ε₁ rises through zero with an ε₂ under 2, or under 5 if that zero is sharp. The strongest peak of energy loss can lie far higher. Over 8 eV ε₁ often grazes zero, so the plasmon can be many eV wide, and another zero could have counted. Its energy hasn't been tested against measurement."], "caution": "The crystal's structure or ground state is in some doubt; see the notes after the results.", "structure": {"cell": {"a": 4.043, "c": 4.057}, "sites": [["La", "1a", 0, 0, 0], ["Ni", "2d", "1/3", "2/3", 0.5]], "relaxed_in": "r²SCAN", "starting_structure": "a calculated one from the Alexandria database"}, "values": {"unscreened_plasma_energy_of_free_electrons_eV": 2.97, "least_unscreened_plasma_energy_over_polarisations_eV": 2.9, "polarisation_of_plasmon_and_onset": "none, as they are those of the mean ε", "lowest_plasmon_eV": 9.54, "interband_onset_eV": null, "reflectance_percent": {"450 nm": 59, "550 nm": 59, "633 nm": 57, "650 nm": 57}, "permittivity_at_633_nm": {"ε1": 1.2, "ε2": 25}, "dip_in_reflectance": {"wavelength_nm": 410, "reflectance_percent": 53}, "interband_ε2": {"0.5 eV": 54, "0.75 eV": 36, "1 eV": 31, "1.25 eV": 30, "1.5 eV": 34, "2 eV": 25, "3 eV": 15, "5 eV": 5.0}, "colour_CIELAB": {"L*": 81, "a*": -2, "b*": 1, "C*": 2}, "sunlight_absorbed_by_an_opaque_piece_percent": 42, "daylight_through_a_10_nm_film_percent": 18, "width_of_hyperbolic_range_eV": 0.0, "absorption_of_a_small_sphere_in_water_um2_per_um3": {"400 to 700 nm": 13, "700 to 1350 nm": 4.0}, "mean_interband_ε2_from_800_to_2500_nm": 35}, "ground_state": {"method": "r²SCAN", "program": "dft", "energy_above_hull_meV_per_atom": 13, "magnetic_order": "antiferromagnetic"}, "notes_on_the_results": {"notes": ["The free electrons' plasma energy is 2.97 eV (3.0 across c and 2.9 along c). The mean ε₁ first rises through zero at 0.71 eV, but with an ε₂ of 41 that is too damped to count as a plasmon. The lowest zero that is sharp, or has little loss, is the plasmon at 9.54 eV.", "The mean ε₂ of the transitions between bands is already over 1 at 0.3 eV, the lowest energy that is looked at, so no onset is given. A clear window, in which it stays under 1 just above the plasmon, is looked for only where the plasmon lies under 5 eV.", "At 633 nm, by axis, ε is −2.4 + 26i across c and 8.3 + 23i along c. Depending on the polarisation, it reflects 59% across c and 52% along c, a contrast of 8 points by the unrounded values.", "The absorption of a small sphere of it in water has no strong, clear peak between 0.5 and 5 eV, but rises to 114 μm² per μm³ by 5 eV. The sphere's plasmon needs ε₁ near −3.5 and a small ε₂.", "From 1.55 eV to 2.40 eV, ε₁ is negative for one polarisation and positive for another, and that is the widest of several such stretches. But to count as hyperbolic it has to be larger in size than ε₂ in both, and no such range is 0.05 eV wide. Within that stretch it comes nearest at 2.22 eV, where ε is −4.1 + 26i across c and 4.0 + 25i along c.", "The remaining notes are on the crystal's structure and ground state.", "DFT often gives a metal weak moments that the real one lacks, so this one's may not be real."]}, "run_times": {"this_property": ["r²SCAN single point with independent-particle optics (6 atoms, 2,312 k-points, 126 bands, k·p interpolation between the k-points, spin-polarised): 88 s on 16 vCPUs (AMD EPYC)."]}}